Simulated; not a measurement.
{"formula": "La4Cu2ZnMoO12", "space_group": "C2/m", "property": "refractive index and optical absorption", "method": {"name": "r²SCAN by independent particles, moved to HSE06's gap, without excitons, local fields, phonons or spin–orbit coupling", "program": "dft", "known_error": "We have no test on magnets, and in our tests on 54 other crystals with direct gaps over 1.2 eV, it missed the refractive index measured below the gap by 3% on average."}, "notes": ["The onsets share the error of HSE06's gap. In our tests on nine magnetic oxides of copper, HSE06's gap was always wider than the measured one, by 1.4 eV on average.", "The remaining notes are on the crystal's structure and ground state.", "r²SCAN can choose the wrong magnetic order, or give one to a crystal that really has none."], "caution": "Some of these results are doubtful; see the notes after them.", "structure": {"cell": {"a": 13.825, "b": 7.959, "c": 12.919, "beta": 122.32}, "sites": [["La", "2a", 0, 0, 0], ["La", "2b", 0, 0.5, 0], ["La", "4e", 0.25, 0.25, 0], ["La", "4h", 0, 0.2407, 0.5], ["La", "4i", 0.2451, 0, 0.4969], ["Cu", "8j", 0.1986, 0.2146, 0.2506], ["Zn", "4i", 0.0226, 0, 0.7526], ["Mo", "4i", 0.4628, 0, 0.2531], ["O", "4i", 0.0369, 0, 0.4133], ["O", "4i", 0.1279, 0, 0.9175], ["O", "4i", 0.131, 0, 0.2522], ["O", "4i", 0.3721, 0, 0.0769], ["O", "4i", 0.4085, 0, 0.7494], ["O", "4i", 0.4534, 0, 0.5738], ["O", "8j", 0.1006, 0.2984, 0.749], ["O", "8j", 0.1267, 0.2516, 0.0852], ["O", "8j", 0.2073, 0.2464, 0.584]], "relaxed_in": "r²SCAN", "starting_structure": "a calculated one from the Materials Project"}, "values": {"refractive_index_at_long_wavelengths": 1.98, "electronic_permittivity": 3.93, "refractive_index_at_589_nm": 2.03, "refractive_index_at_589_nm_by_polarisation": {"along a": 1.99, "perpendicular to the ab plane": 2.05, "along b": 2.06}, "birefringence_at_long_wavelengths": 0.053, "birefringence_at_589_nm": 0.073, "abbe_number": 24, "onset_of_direct_absorption_at_1_per_μm_eV": 3.42, "onset_above_band_gap_eV": 0.02, "onset_of_direct_absorption_at_10_per_μm_eV": 3.49, "direct_absorption_at_589_nm_per_μm": 0, "efficiency_of_an_ideal_solar_cell_0.5_μm_thick_by_direct_absorption_percent": 1.5}, "ground_state": {"method": "r²SCAN", "program": "dft", "energy_above_hull_meV_per_atom": 23, "magnetic_order": "antiferromagnetic"}, "notes_on_the_results": {"notes": ["Every transition is moved up by 2.05 eV, which makes the least direct gap 3.42 eV, as in HSE06. The band gap in HSE06 is 3.40 eV, and without phonons nothing is absorbed between the two. The calculated cell is nearly 2 copies of a smaller one, whose bands it folds together, so the least direct gap here may be an indirect gap of that smaller cell.", "The transition across r²SCAN's least direct gap, at Γ in this cell's folded zone, is forbidden or nearly so: its Kane energy 2|p|²/m is under 0.01 eV. No transition at that point up to 3.0 eV higher has a mean Kane energy of 1 eV. But absorption is strong just above that gap, so the transition across the least direct gap doesn't describe the edge.", "Up to 10 eV, the mean ε₂, smoothed by 0.1 eV, has 5 peaks, of which the lowest in energy and the most prominent are 1.0 at 3.6 eV, 1.5 at 4.8 eV, 2.2 at 6.3 eV and 4.7 at 9.4 eV.", "The shift exceeds the gap that it corrects, so the strength of the absorption near the edge is uncertain. Where that absorption is strong, the index is uncertain too, even at long wavelengths. In a magnet one shift for all transitions is crude, and those within an ion's own shell, which colour many such crystals, are missing. r²SCAN misplaces the f levels of La, so the transitions from or to them are unreliable.", "The remaining notes are on the crystal's structure and ground state.", "The crystal's relaxation began in space group P-1 with 40 atoms in the primitive cell, and ended within 0.03 Å of the higher symmetry of space group C2/m.", "Without a U, the gap in r²SCAN of a compound with moments on an open d shell can be several times too narrow."]}, "run_times": {"this_property": ["HSE06 single point with band energies (40 atoms, 12 k-points, bands at 9 k-points, spin-polarised): 3.8 min on 32 vCPUs (Intel Xeon).", "r²SCAN single point with independent-particle optics (40 atoms, 75 k-points, 411 bands, k·p interpolation between the k-points, spin-polarised): 7.6 min on 16 vCPUs (Intel Xeon).", "r²SCAN single point with independent-particle optics (40 atoms, 75 k-points, 1 k-point for the optics, 158 empty bands, spin-polarised): 7.2 min on 16 vCPUs (Intel Xeon).", "Together these used 6.0 vCPU-hours."]}}